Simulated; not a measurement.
{"formula": "Sc2Mg3Ag3", "space_group": "R3m", "property": "orbital make-up of the electronic states", "method": {"name": "r²SCAN, with Löwdin's projections of the states", "program": "our DFT code", "known_error": "In our tests on 61 crystals, our DFT code and VASP agreed within 0.05 eV on a centre and 1 point on a share nine times in ten, but another choice of orbitals often changes a share by 10 to 60% of itself, and typically moves a centre by 0.1 eV, or by 0.3 for an early metal's d and 0.7 for a metal's p."}, "notes": ["Our DFT code projects the states on free atoms' orbitals, made orthogonal by Löwdin's method, and our own script averages over energy, so counts and shares are approximate.", "A shell's centre is the mean energy of the middle 80% of its filled states, over all its element's atoms, and its marks are the means around their 10% and 90% points. Its count includes its share of the bonds, so a formally empty shell has one too.", "Energies are from the Fermi level, and states are counted down to −12 eV, or −17 for Sc 3d. A shell may have gaps between its marks, so its centre is a mean and needn't be a level. Weight in a distant band can pull a mark far out, and the centre too.", "Densities of states are of both spins, and are converged to about 5%, except beside narrow peaks and in dips. Those at the Fermi level are averaged over about 0.1 eV, so beside a steep edge they take in its tail.", "The rest of the states lies in shells that aren't named, such as most elements' outer s, or in no orbital, as between the atoms. Most metals' empty p shells aren't projected on, so their neighbours' counts and shares take in part of that weight.", "The d shell of Sc is wide enough to take in part of the neighbours' states, so its weight in the filled states and at the Fermi level can be too high."], "values": {"filled_shells": {"Sc 3d": {"electrons_per_atom": 2.1, "centre_eV": -1.44, "lower_mark_eV": -5.0, "upper_mark_eV": -0.2}, "Ag 4d": {"electrons_per_atom": 9.8, "centre_eV": -5.25, "lower_mark_eV": -5.7, "upper_mark_eV": -4.7}}, "states_at_the_fermi_level_per_eV_per_atom": 0.67, "mean_states_per_eV_per_atom_in_ranges_from_the_fermi_level": {"−1.5 to 0 eV": 0.5, "−0.3 to 0 eV": 0.63, "0 to 0.3 eV": 0.63, "0 to 1.5 eV": 0.54}, "shares_at_the_fermi_level_percent": {"Sc 3d": 62, "Ag 4d": 4, "the rest": 34}, "states_at_the_fermi_level_per_eV_per_atom_of_its_element": {"Sc 3d": 1.67, "Ag 4d": 0.063}}, "structure": {"cell": {"a": 4.802, "c": 23.531}, "sites": [["Sc", "3a", 0, 0, 0], ["Sc", "3a", 0, 0, 0.4886], ["Mg", "3a", 0, 0, 0.2401], ["Mg", "3a", 0, 0, 0.6179], ["Mg", "3a", 0, 0, 0.747], ["Ag", "3a", 0, 0, 0.1209], ["Ag", "3a", 0, 0, 0.3631], ["Ag", "3a", 0, 0, 0.8739]], "relaxed_in": "r²SCAN", "starting_structure": "a calculated one from the Alexandria database"}, "ground_state": {"method": "r²SCAN", "program": "our DFT code", "energy_above_hull_meV_per_atom": 3, "magnetic_order": "none"}, "notes_on_the_results": {"notes": ["Within 1.5 eV of the Fermi level the density of states, per eV and atom and averaged over about 0.1 eV, is highest (1.34) at the upper end of that range. Within 1.5 eV of the Fermi level it is lowest (0.30) at +0.55 eV."]}, "run_times": {"this_property": ["Our DFT code, r²SCAN single point with density of states (8 atoms, 9×9×9 k-mesh, 16×16×16 k-mesh for the density of states): 90 s on 16 vCPUs (Intel Xeon)."]}}